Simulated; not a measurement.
{"formula": "AgGa4", "space_group": "Imma", "property": "plasma frequency and Fermi velocity", "method": {"name": "r²SCAN", "program": "The DFT code and BoltzTraP2 26.3.1", "known_error": "In our tests on 28 metals, its plasma frequencies missed the measured ones by 13% in the median and were mostly too high, most of all in the magnets Fe and FeSn, at 1.7 and 2.6 times the measured."}, "notes": ["BoltzTraP2 interpolated the bands from 3682 irreducible k-points. The sums over the Fermi surface are at 300 K, without spin–orbit coupling. The plasma frequency is Drude's, unscreened. All electrons are taken to have one mean free path λ, which isn't calculated. Correlations that make electrons heavier are left out."], "values": {"plasma_frequency_eV": 8.04, "rms_fermi_velocity_1e5_m_per_s": 11.1, "resistivity_times_mean_free_path_1e-16_ohm_m2": 8.95, "lowest_plasma_frequency_eV": 7.35, "highest_plasma_frequency_eV": 8.77, "resistivity_times_mean_free_path_along_best_axis_1e-16_ohm_m2": 8.07, "resistivity_times_mean_free_path_along_worst_axis_1e-16_ohm_m2": 10.2}, "structure": {"cell": {"a": 3.168, "b": 5.499, "c": 20.279}, "sites": [["Ag", "4e", 0, 0.25, 0.4014], ["Ga", "4a", 0, 0, 0], ["Ga", "4e", 0, 0.25, 0.6011], ["Ga", "8h", 0, 0.001, 0.1957]], "relaxed_in": "r²SCAN", "starting_structure": "a calculated one from the Alexandria database"}, "ground_state": {"method": "r²SCAN", "program": "dft", "energy_above_hull_meV_per_atom": 98, "magnetic_order": "none"}, "notes_on_the_results": {"notes": ["The plasma frequency is 8.77 eV along a, 7.93 along b and 7.35 along c, with a root mean square of 8.04. On their own k-mesh, these sums have 0.36 states per eV and atom at the Fermi level.", "The resistivity times λ is 8.07 × 10⁻¹⁶ Ω m² along a, 8.83 along b and 10.2 along c, with a harmonic mean of 8.95."]}, "run_times": {"this_property": ["r²SCAN single point with band energies, 11 runs (10 atoms, 288 k-points): from 7 s (bands at 80 k-points) to 33 s (bands at 1,449 k-points) on 16 vCPUs (AMD EPYC), summing to 3.8 min.", "BoltzTraP2, band interpolation and Boltzmann transport, 4 runs (10 atoms, 8 bands): from 21 s (80 irreducible k-points) to 34 s (1,449 irreducible k-points) on 4 vCPUs (AMD EPYC), summing to 1.7 min.", "BoltzTraP2, band interpolation and Boltzmann transport (10 atoms, 8 bands, 3,682 irreducible k-points): 52 s on 32 vCPUs (AMD EPYC).", "Together these used 95 vCPU-minutes."]}}